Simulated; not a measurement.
{"formula": "SrCoGa3", "space_group": "P6_3/mmc", "property": "relaxed structure and formation energy", "method": {"name": "r²SCAN", "program": "dft", "known_error": "On alloys and other crystals with few anions or none in our tests, it missed measured formation enthalpies by 0.05 eV per atom and volumes by 1.5% on average. Its competing phases and elements may have used any of our builds. Put on one zero, their energies agreed within 0.13 meV per atom in nine of ten, but about one magnetic run in fifty ended in another state."}, "notes": ["A learned potential took the relaxation's first steps, and DFT finished it. No distortion of lower symmetry was looked for, except any that an order of spins or orbitals brings, so the crystal may be unstable against one.", "The hull is built from a list of measured and predicted phases of these elements, in the same method. Most of those were relaxed by a learned potential and then loosely by DFT, which in a few left the potential's cell as it was.", "In our tests the cohesive energies of 22 transition metals missed by 0.4 eV per atom on average, and a compound carries its elements' errors in proportion.", "A label such as Sr1 counts that element's sites, in the structure's order.", "Our list of phases has no other structure of this formula, so none was compared.", "r²SCAN puts the magnetic metals Cr, Fe and Co too low in energy beside many of their compounds, so one that has been made can seem unstable, most of all where that element is among its competing phases. In our tests, the formation energies of CoSb, Co₂P, Zr₂Co, HfCo₂, FeGe, FeSi and Cr₃Si lay about 0.1 to 0.2 eV per atom above measured ones, but those of Pt's alloys with Cr or Fe (CrPt₃, FePt, FePt₃ and Fe₃Pt) lay about as far below."], "caution": "Some of these results are doubtful; see the notes after them.", "values": {"formation_energy_eV_per_atom": -0.341, "energy_above_hull_meV_per_atom": 96, "cohesive_energy_eV_per_atom": 3.35, "band_gap_eV": 0.0, "states_at_fermi_level_per_eV_per_atom": 0.23, "unenhanced_sommerfeld_coefficient_mJ_per_K2_per_mol_of_atoms": 0.54, "density_g_per_cm3": 6.18, "volume_Å3_per_atom": 19.12, "magnetic_order": "ferromagnetic", "kind_of_order_is_decided_in_this_method": false, "net_moment_μB_per_formula_unit": 0.06, "dimensions_of_bonding": 3, "is_polar": false, "nearest_neighbours_Å": {"Co–Ga": 2.26, "Sr–Ga": 3.15}, "neighbours": {"Sr1": "12 Ga (6 at 3.15 and 6 at 3.23 Å) [cuboctahedron]", "Sr2": "12 Ga (6 at 3.23 and 6 at 3.24 Å) [anticuboctahedron]", "Co": "6 Ga (3 at 2.26 and 3 at 2.44 Å) and 1 Co at 2.74 Å", "Ga1": "2 Co at 2.26 Å (180° apart), 4 Sr (2 at 3.23 and 2 at 3.24 Å) and 8 Ga (4 at 3.23 and 4 at 3.29 Å)", "Ga2": "2 Co at 2.44 Å (68° apart), 2 Ga at 2.95 Å and 4 Sr (2 at 3.15 and 2 at 3.23 Å)"}, "shortest_distances_of_other_pairs_Å": {"Sr–Co": 3.94}, "lowest_mixture_of_other_formulas": [{"formula": "SrGa2", "space_group": "P6/mmm", "share_of_atoms": 0.6, "formation_energy_eV_per_atom": -0.602, "structure_is_from": "the Materials Project"}, {"formula": "CoGa", "space_group": "Pm-3m", "share_of_atoms": 0.4, "formation_energy_eV_per_atom": -0.189, "structure_is_from": "the Materials Project"}], "energy_above_that_mixture_meV_per_atom": 96}, "structure": {"cell": {"a": 6.45, "c": 10.614}, "sites": [["Sr", "2a", 0, 0, 0], ["Sr", "2c", "1/3", "2/3", 0.25], ["Co", "4f", "1/3", "2/3", 0.6209], ["Ga", "6g", 0.5, 0, 0], ["Ga", "6h", 0.8477, 0.6954, 0.25]], "relaxed_in": "r²SCAN", "before_relaxation": {"source": "a calculated one from the Alexandria database", "space_group": "P6_3/mmc", "cell": {"a": 6.503, "c": 10.755}, "sites": [["Sr", "2a", 0, 0, 0], ["Sr", "2c", "1/3", "2/3", 0.25], ["Co", "4f", "1/3", "2/3", 0.6222], ["Ga", "6g", 0.5, 0, 0], ["Ga", "6h", 0.8484, 0.6968, 0.25]]}}, "notes_on_the_results": {"notes": ["The states at the Fermi level are averaged over about 0.1 eV. Its bands overlap so little that this average may be what gives it most of them, so they and the Sommerfeld coefficient are only rough.", "The formation energy is relative to fcc Sr (ferromagnetic in r²SCAN, unlike the real metal; the moments lower that metal by about 8 meV per Sr atom), ferromagnetic fcc Co (lower in r²SCAN than its usual form) and α-Ga.", "The magnetic order is undecided, since the lowest states are too close to rank with confidence. DFT often gives a metal weak moments that the real one lacks, so this one's may not be real.", "It has no gap, as the valence and conduction bands overlap, by at least 0.19 eV."]}, "run_times": {"relaxation_and_ground_state": ["The learned potential PET-OMat, first guess at the structure, which DFT may not use (20 atoms): 6 s on 4 vCPUs (AMD EPYC).", "r²SCAN single point, 2 runs (20 atoms): 37 s (144 k-points, light settings) and 42 s (48 k-points, spin-polarised) on 4 vCPUs (Intel Xeon).", "r²SCAN single point, 8 runs: from 12 s (20 atoms, 320 k-points) to 1.8 min (40 atoms, 72 k-points, spin-polarised, light settings) on 16 vCPUs (Intel Xeon), summing to 7.2 min.", "r²SCAN relaxation, 2 runs (20 atoms, 144 k-points, spin-polarised, 7 steps): 70 s to 2.4 min each on 16 vCPUs (Intel Xeon).", "r²SCAN single point with band energies, 4 runs (20 atoms, 320 k-points, spin-polarised): from 34 s (bands at 14 k-points) to 90 s (bands at 191 k-points) on 16 vCPUs (Intel Xeon), summing to 4.5 min.", "Together these used 4.2 vCPU-hours."]}}